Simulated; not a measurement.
{"formula": "Mo2AlSi", "space_group": "P4mm", "property": "relaxed structure and formation energy", "method": {"name": "r²SCAN", "program": "dft", "known_error": "On alloys and other crystals with few anions or none in our tests, it missed measured formation enthalpies by 0.05 eV per atom and volumes by 1.5% on average. Its competing phases and elements may have used any of our builds. Put on one zero, their energies agreed within 0.13 meV per atom in nine of ten, but about one magnetic run in fifty ended in another state."}, "notes": ["A learned potential took the relaxation's first steps, and DFT finished it. No distortion of lower symmetry was looked for, except any that an order of spins or orbitals brings, so the crystal may be unstable against one.", "The hull is built from a list of measured and predicted phases of these elements, in the same method. Most of those were relaxed by a learned potential and then loosely by DFT, which in a few left the potential's cell as it was.", "In our tests the cohesive energies of 22 transition metals missed by 0.4 eV per atom on average, and a compound carries its elements' errors in proportion.", "The states at the Fermi level are averaged over about 0.1 eV.", "A label such as Mo1 counts that element's sites, in the structure's order.", "The formation energy is relative to bcc Mo, fcc Al and diamond Si.", "Our list of phases has no other structure of this formula, so none was compared."], "structure": {"cell": {"a": 3.194, "c": 5.672}, "sites": [["Mo", "1a", 0, 0, 0], ["Mo", "1b", 0.5, 0.5, 0.2645], ["Al", "1a", 0, 0, 0.5162], ["Si", "1b", 0.5, 0.5, 0.7633]], "relaxed_in": "r²SCAN", "before_relaxation": {"source": "a calculated one from the Alexandria database", "space_group": "P4mm", "cell": {"a": 3.219, "c": 5.678}, "sites": [["Mo", "1a", 0, 0, 0], ["Mo", "1b", 0.5, 0.5, 0.265], ["Al", "1a", 0, 0, 0.5155], ["Si", "1b", 0.5, 0.5, 0.7634]]}}, "values": {"formation_energy_eV_per_atom": -0.293, "energy_above_hull_meV_per_atom": 98, "cohesive_energy_eV_per_atom": 5.17, "band_gap_eV": 0.0, "states_at_fermi_level_per_eV_per_atom": 0.35, "unenhanced_sommerfeld_coefficient_mJ_per_K2_per_mol_of_atoms": 0.83, "density_g_per_cm3": 7.09, "volume_Å3_per_atom": 14.47, "magnetic_order": "none", "dimensions_of_bonding": 3, "is_polar": true, "nearest_neighbours_Å": {"Mo–Si": 2.63, "Al–Si": 2.66, "Mo–Al": 2.67}, "neighbours": {"Mo1": "4 Si at 2.63 Å, 8 Mo (4 at 2.71 and 4 at 3.19 Å) and 2 Al at 2.74 and 2.93 Å", "Mo2": "4 Al at 2.67 Å, 8 Mo (4 at 2.71 and 4 at 3.19 Å) and 2 Si at 2.83 and 2.84 Å", "Al": "4 Si at 2.66 Å and 6 Mo (4 at 2.67, 1 at 2.74 and 1 at 2.93 Å)", "Si": "6 Mo (4 at 2.63, 1 at 2.83 and 1 at 2.84 Å) and 4 Al at 2.66 Å"}, "shortest_distances_of_other_pairs_Å": {"Al–Al": 3.19, "Si–Si": 3.19}, "lowest_mixture_of_other_formulas": [{"formula": "Mo5Si3", "space_group": "I4/mcm", "share_of_atoms": 0.642, "formation_energy_eV_per_atom": -0.399, "structure_is_from": "the Materials Project"}, {"formula": "Mo3Al8", "space_group": "C2/m", "share_of_atoms": 0.34, "formation_energy_eV_per_atom": -0.372, "structure_is_from": "the Materials Project"}, {"formula": "Mo2AlSi3", "space_group": "P1", "share_of_atoms": 0.018, "formation_energy_eV_per_atom": -0.449, "structure_is_by_analogy": true}], "energy_above_that_mixture_meV_per_atom": 98}, "notes_on_the_results": {"notes": ["No lower state came from starting with parallel spins."]}, "run_times": {"relaxation_and_ground_state": ["The learned potential PET-MAD, first guess at the structure, which DFT may not use (4 atoms): 15 s on 4 vCPUs (AMD EPYC).", "r²SCAN single point, 4 runs (4 atoms): from 5 s (512 k-points, light settings) to 11 s (512 k-points, spin-polarised, light settings) on 4 vCPUs (Intel Xeon), summing to 32 s.", "r²SCAN relaxation (4 atoms, 640 k-points, 5 steps): 14 s on 4 vCPUs (Intel Xeon).", "r²SCAN relaxation (4 atoms, 3,600 k-points, 6 steps): 19 s on 16 vCPUs (Intel Xeon).", "r²SCAN single point with band energies (4 atoms, 720 k-points, bands at 333 k-points): 9 s on 4 vCPUs (Intel Xeon).", "Together these used 9.7 vCPU-minutes."]}}